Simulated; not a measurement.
{"formula": "Na3Sc3NpSe8", "space_group": "R-3m", "property": "magnetic ground state among collinear orders", "method": {"name": "r²SCAN+rVV10", "program": "dft", "known_error": "On compounds of Ce, Yb and the actinides in our tests, it told rightly whether a magnet has a net moment or is an antiferromagnet in 29 of 41, and gave moments to 30 of 43 that have no magnetic order."}, "notes": ["The moments are spins alone, and a site's is that within a sphere whose radius is about 0.4 of its atom's shortest bond.", "A label such as Se2 counts that element's sites, in the structure's order.", "The values with spin–orbit coupling rest on a further run, with no atom moved and the spins started along c. All the others leave it out. A small change in an actinide's spin doesn't show that the coupling matters little.", "A partly filled 5f shell has several states in r²SCAN, and a calculation can end in one that is up to 0.1 eV per atom above the lowest, with another gap and another ranking of the magnetic orders.", "The moments on neptunium are the spins alone, without the orbital moment, which opposes the spin and is usually as large or larger. The real moments on neptunium, and their order, may be quite different, or they may vanish.", "r²SCAN puts the filled 5f levels of neptunium too high and the empty ones too low, so the real gap may be much wider than r²SCAN's.", "With spin–orbit coupling a gap in r²SCAN+rVV10 is usually too narrow, so it needn't be nearer the real one than the gap without."], "caution": "Some of these results are doubtful; see the notes after them.", "structure": {"cell": {"a": 7.886, "c": 20.506}, "sites": [["Na", "9d", 0.5, 0, 0.5], ["Sc", "9e", 0.5, 0, 0], ["Np", "3a", 0, 0, 0], ["Se", "6c", 0, 0, 0.2596], ["Se", "18h", 0.1608, 0.8392, 0.5916]], "relaxed_in": "r²SCAN+rVV10", "starting_structure": "a calculated one from the Alexandria database"}, "values": {"magnetic_order": "antiferromagnetic", "kind_of_order_is_decided_in_this_method": true, "net_moment_μB_per_formula_unit": 0.0, "site_moments_μB": {"Np": [3.04, -3.04], "Se2": [0.03, -0.03]}, "with_spin_orbit": {"sizes_of_spin_moments_μB": {"Np": 2.87}}, "without_it_on_the_same_k_points": {"sizes_of_spin_moments_μB": {"Np": 3.04}}, "list_of_orders": [{"order": "the ground state's order (spins opposed in 2/3 of the Np–Np pairs at 7.87 Å and 1/3 at 8.22 Å)", "energy_meV_per_magnetic_atom": -308}, {"order": "spins opposed in 2/3 of the Np–Np pairs at 7.87 Å and 2/3 at 8.22 Å", "energy_meV_per_magnetic_atom": -308}, {"order": "spins opposed in none of the Np–Np pairs at 7.87 Å and all at 8.22 Å", "energy_meV_per_magnetic_atom": -306}, {"order": "parallel spins", "energy_meV_per_magnetic_atom": 0}]}, "ground_state": {"method": "r²SCAN+rVV10", "program": "dft", "energy_above_hull_meV_per_atom": 26}, "notes_on_the_results": {"notes": ["By their coarse meshes of k-points, the list's energies can be several meV off.", "Spins are opposed in 2/3 of the Np–Np pairs at 7.89 Å and in 1/3 at 8.21 Å. The spins form alternating (101) layers, 6.5 Å apart. With its spins parallel, the net moment is 3.00 μB per formula unit, which counts the spin outside the spheres too.", "This is the lowest state found from six collinear starts. The list's distances and energies, per Np, are from rougher runs with fewer k-points, on the structure relaxed from parallel spins. With the two compared states relaxed and with the full k-points, this state lies 2.7 meV per Np below parallel spins. In the list, the state at 0 is a metal.", "The starting structure's symmetry leaves electrons in a partly filled degenerate level, which this order's lower symmetry splits. Parallel spins weren't found with the same distortion, so the small difference between the two may hold more than a coupling of the spins.", "Spin–orbit coupling, which the search of orders leaves out, splits an f shell's levels by itself, so the real crystal may gain nothing by distorting.", "The list's differences are far larger than the final runs', so its states probably have other fillings of the orbitals, and those differences aren't couplings of the spins.", "The ground state's band edges weren't searched for again with spin–orbit coupling, so its gap with that may be too wide."]}}